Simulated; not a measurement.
{"formula": "InSe2", "space_group": "C2/m", "property": "dielectric response", "method": {"name": "r²SCAN perturbation theory for the field, and r²SCAN+rVV10 finite displacements for the vibrations, at 0 K", "program": "dft", "known_error": "In our tests against measurements, in r²SCAN, electronic permittivities of main-group and closed-shell compounds were typically 4% too high (65 crystals), and static ones under 20 were 4% off (85, mostly measured at room temperature)."}, "notes": ["In our tests on crystals that have gaps under 1.5 eV and no Pb or Bi, the electronic permittivity was up to 40% off.", "The indices and the reflectance, at normal incidence, hold well below the gap and above the vibrations, and the polarisability is by Clausius and Mossotti's relation. A single permittivity is a mean over directions, and the single index and the reflectance follow from the mean electronic permittivity. The principal indices are listed lowest first, and the birefringence is their spread.", "Tensors have x along a and y in the plane of a and b, and a Born tensor is that of the atom at its site's listed position, with a row for each direction of the field. An element's sites are numbered in the structure's order.", "The listed frequencies are harmonic, at Γ and transverse, with each degenerate set given once. Stability away from Γ wasn't calculated."], "caution": "Some of these results are doubtful; see the notes after them.", "structure": {"cell": {"a": 7.285, "b": 3.909, "c": 11.072, "beta": 96.51}, "sites": [["In", "4i", 0.0213, 0, 0.2512], ["Se", "4i", 0.3174, 0, 0.866], ["Se", "4i", 0.4055, 0, 0.4062]], "relaxed_in": "r²SCAN+rVV10", "starting_structure": "a calculated one from the Alexandria database"}, "values": {"static_permittivity": 14.2, "electronic_permittivity": 9.26, "ionic_permittivity": 4.97, "refractive_index": 3.04, "principal_refractive_indices": [2.914, 3.069, 3.142], "birefringence": 0.227, "reflectance_below_the_gap": 0.255, "electronic_polarisability_Å3_per_formula_unit": 13.7, "static_permittivity_tensor": [[15.6, 0, 0.4], [0, 15.9, 0], [0.4, 0, 11.2]], "electronic_permittivity_tensor": [[8.61, 0, 0.39], [0, 9.42, 0], [0.39, 0, 9.75]], "born_charges_e": [{"site": "In", "mean": 3.3, "tensor": [[3.83, 0, -0.01], [0, 3.89, 0], [-0.26, 0, 2.19]]}, {"site": "Se1", "mean": -2.1, "tensor": [[-2.61, 0, 0.03], [0, -2.58, 0], [-0.1, 0, -1.1]]}, {"site": "Se2", "mean": -1.21, "tensor": [[-1.22, 0, -0.01], [0, -1.31, 0], [0.36, 0, -1.09]]}], "infrared_active_frequencies_cm-1": [52, 77, 151, 154, 173, 186], "permittivity_that_each_adds": [0.04, 0.87, 0.11, 2.11, 1.43, 0.4], "other_optical_frequencies_cm-1": [29, 33, 74, 85, 149, 165, 180, 197, 264], "highest_polar_longitudinal_frequency_cm-1": 215}, "ground_state": {"method": "r²SCAN+rVV10", "program": "dft", "energy_above_hull_meV_per_atom": 49, "magnetic_order": "none"}, "notes_on_the_results": {"notes": ["Light that passes straight through the layers has indices of 2.932 and 3.069, which differ by 0.137. The least direct gap is only 0.79 eV in r²SCAN, whose gaps are usually too narrow, so the electronic permittivity and the figures that follow from it may be too large. In our tests r²SCAN's ε∞ was 7% above measurement in GaAs, but 29% in Cu₂O, whose band edge has d states.", "For a field straight across the layers the static permittivity is 11.2. Of the 4.97 that the ions add to the mean permittivity, 2.11 comes from the vibration at 154 cm⁻¹ (kinetic energy 54% In and 46% Se), 1.43 from that at 173 cm⁻¹ (58% Se and 42% In) and 0.87 from that at 77 cm⁻¹ (82% Se and 18% In). The polar vibrations' mean frequency, weighted by what each adds and taken over inverse squares, is 128 cm⁻¹.", "The lowest optical vibration's kinetic energy is 56% In and 44% Se, and the highest one's 100% Se.", "The structure's symmetry forbids piezoelectricity.", "The remaining notes are on the crystal's structure and ground state.", "In r²SCAN+rVV10, a gap as narrow as this crystal's is often half the real one, or less."]}, "run_times": {"this_property": ["r²SCAN+rVV10 finite-difference Γ-point phonons with their ground state (6 atoms, 288 k-points): 69 s on 16 vCPUs (AMD EPYC).", "r²SCAN DFPT permittivity and Born charges with their ground state (6 atoms, 288 k-points, further k-points of its own for the field's response): 70 s on 16 vCPUs (AMD EPYC).", "Together these used 37 vCPU-minutes."]}}